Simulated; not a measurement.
{"formula": "K2VBr2Cl4", "space_group": "I4/m", "property": "Bader charges", "method": {"name": "r²SCAN+U+rVV10 (U = 1 eV on V), with Bader's analysis of the density", "program": "our DFT code", "known_error": "In our tests on over 100 crystals, our DFT code's and VASP's mean charges of an element differed by 0.01 e in the median, and by about 0.3 e at most, in perchlorates, where our DFT code's match a calculation with all the electrons."}, "notes": ["A Bader charge is not an oxidation state: in a salt it's usually smaller, and in an alloy it also counts how the atoms share the space.", "Our own script averages the atoms' charges, and gives any maximum of the density on a bond between two like atoms of a non-metal or metalloid to those atoms.", "The remaining notes are on the crystal's structure and ground state.", "In our tests on five chlorides and bromides, the gap in r²SCAN with a U was up to 1.5 eV too narrow.", "r²SCAN+U+rVV10 can choose the wrong magnetic order, or give one to a crystal that really has none.", "A U can give moments to a compound with one d electron that really has none, as it does the metal SrVO₃, and VO₂, whose ions really pair.", "With a U, an order of the d orbitals can distort a crystal far more than it really does."], "caution": "The crystal's structure or ground state is in some doubt; see the notes after the results.", "structure": {"cell": {"a": 6.772, "c": 10.409}, "sites": [["K", "4d", 0, 0.5, 0.25], ["V", "2a", 0, 0, 0], ["Br", "4e", 0, 0, 0.2422], ["Cl", "8h", 0.1903, 0.2813, 0]], "relaxed_in": "r²SCAN+U+rVV10 (U = 1 eV on V)", "starting_structure": "a calculated one, made by putting other elements into a structure from the Materials Project or the Crystallography Open Database and relaxing it with the learned potential PET-OMat"}, "values": {"mean_charges_e": {"K": 0.87, "V": 1.89, "Br": -0.6, "Cl": -0.61}, "mean_basin_volumes_Å3": {"K": 20.9, "V": 8.6, "Br": 35.2, "Cl": 29.4}}, "ground_state": {"method": "r²SCAN+U+rVV10", "program": "our DFT code", "energy_above_hull_meV_per_atom": 12, "magnetic_order": "ferromagnetic", "kind_of_order_is_decided_in_this_method": false}, "notes_on_the_results": {"notes": ["The remaining notes are on the crystal's structure and ground state.", "The crystal's relaxation moved far from the starting structure.", "The crystal's relaxation began in space group Fmmm with 9 atoms in the primitive cell, and didn't keep that symmetry.", "The magnetic order is undecided, since the lowest states are too close to rank with confidence.", "The gap depends on the order: in r²SCAN+U+rVV10 and on the same k-points, another state, with opposed spins and no net moment, has a gap that is 0.22 eV wider."]}, "run_times": {"this_property": ["Our DFT code, r²SCAN+U+rVV10 single point with Bader charges (9 atoms, 180 k-points, spin-polarised): 16 s on 16 vCPUs (AMD EPYC)."]}}